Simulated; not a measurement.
{"formula": "Ga4AsP3", "space_group": "P-43m", "property": "point defect", "of": {"defect": "O on As's site"}, "method": {"name": "HSE06 supercell at one k-point, with the atoms held where r²SCAN left them after a search in PBEsol, and corrected for its size", "program": "VASP 6.6.1, with our DFT code for the band gap and the permittivities, and pydefect 0.10.1 for the correction", "known_error": "Twenty donors' levels were 0.13 eV from measured ones on average, but the eight deeper than 0.1 eV were 0.3 off and the worst 1.2."}, "notes": ["Only the nearest neighbours are listed, so longer bonds may be left out.", "The remaining notes are on the crystal's structure and ground state.", "The gap in r²SCAN is typically 20 to 30% too narrow, by our tests."], "structure": {"cell": {"a": 5.505}, "sites": [["Ga", "4e", 0.2542, 0.2542, 0.2542], ["As", "1a", 0, 0, 0], ["P", "3c", 0, 0.5, 0.5]], "relaxed_in": "r²SCAN", "starting_structure": "an ordered model of a disordered alloy, made by putting other elements into a structure from the Materials Project or the Crystallography Open Database and relaxing it with the learned potential PET-OMat"}, "values": {"host_band_gap_eV": 1.94, "stable_charges": [1, -1], "further_charges_may_be_stable": true, "transition_levels": [{"charges": "+1/-1", "above_valence_band_eV": 1.38, "below_conduction_band_eV": 0.56}]}, "ground_state": {"method": "r²SCAN", "program": "our DFT code", "energy_above_hull_meV_per_atom": 6, "magnetic_order": "none"}, "notes_on_the_results": {"notes": ["Charges from +1 to −3 were calculated, in a supercell of 48 atoms whose images lie 9.5 Å apart. There, at one mean-value k-point, away from Γ, VASP relaxed 15 defect structures with PBEsol, and then, with r²SCAN, the best at each charge that the defect held. A relaxation stops, often at its first step in the second functional, once it is predicted to gain under 4 meV more in the first or 8 meV in the second, and that gain is counted. One that runs out of steps may have up to 50 meV left. The size correction (after Kumagai and Oba) uses a static permittivity of 11.8.", "VASP then ran HSE06 on four of the defect's structures and on the perfect cell, with the atoms held. Those are the states that were stable in r²SCAN or might become so, and the hybrid hasn't tested any other charge. The valence-band top is the perfect cell's highest level, moved by r²SCAN's step from its k-point to the true top, and the gap of 1.9 eV is HSE06's by our DFT code.", "As the Fermi level rises through the gap, the defect's charge goes from +1 to −1. (+1/−1) lies 1.38 eV above the valence-band top and 0.56 eV below the conduction-band bottom. It takes more than one electron at once, but there the charge 0 lies 0.05 eV higher, so near that a negative U isn't shown.", "Counting from the valence-band top, the study from r²SCAN's energies, in the same gap, has (+1/−1) at 1.29 eV.", "At a charge of +1, it has 4 Ga at 2.17 Å, where As had 4 Ga at 2.42 Å. At a charge of −1, it has 3 Ga at 1.93 to 2.14 Å, where As had 4 Ga at 2.42 Å, and lies 0.7 Å off the site, and one Ga atom has moved 0.8 Å towards the defect's site."]}, "run_times": {"this_property": ["Our DFT code, r²SCAN single point (8 atoms, 54 k-points): 8 s on 4 vCPUs (AMD EPYC).", "Our DFT code, HSE06 single point with band energies (8 atoms, 54 k-points, bands at 1 k-point): 14 s on 16 vCPUs (AMD EPYC).", "Our DFT code, r²SCAN single point with band energies (8 atoms, 108 k-points, bands at 4 k-points): 9 s on 4 vCPUs (AMD EPYC).", "Our DFT code, r²SCAN DFPT Γ-point phonons, permittivity and Born charges with their ground state (8 atoms, 5×5×5 k-mesh, 7×7×7 k-mesh for the density and further k-points of its own for the field's response): 32 s on 16 vCPUs (AMD EPYC).", "pydefect, finite-size charge corrections, 19 runs: 2 to 3 s each on 4 vCPUs (AMD EPYC), summing to 39 s.", "Its runs, timed or not, include those on the perfect crystal, and the semilocal search for the defect's structures."]}}